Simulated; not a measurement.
{"formula": "Pt6InGa", "space_group": "P4/mmm", "property": "electric field gradients and quadrupole couplings", "method": {"name": "r²SCAN", "program": "dft", "known_error": "These runs use's own PAW data, which differ from the ground state's."}, "notes": ["The gradients are for atoms at rest. Vzz is the tensor's principal value of largest size. A coupling is the size of eQVzz/h, for the isotope's tabulated quadrupole moment Q (Stone, IAEA, INDC(NDS)-0833, 2021). A site's number counts its element's sites in the structure's order.", "Spin–orbit coupling is left out, which can move the gradients at and beside Pt and In. In our tests it moved some heavy elements' by next to nothing, and Bi's in Bi₂Se₃ by over half."], "caution": "Some of these results are doubtful; see the notes after them.", "structure": {"cell": {"a": 3.966, "c": 7.912}, "sites": [["Pt", "1a", 0, 0, 0], ["Pt", "1b", 0, 0, 0.5], ["Pt", "4i", 0, 0.5, 0.2598], ["In", "1c", 0.5, 0.5, 0], ["Ga", "1d", 0.5, 0.5, 0.5]], "relaxed_in": "r²SCAN", "starting_structure": "a calculated one from the Alexandria database"}, "values": {"sites": {"Pt1": {"Vzz_1e21_V_per_m2": -11.3, "asymmetry": 0.0, "Vzz_axis": "along c"}, "Pt2": {"Vzz_1e21_V_per_m2": -11.7, "asymmetry": 0.0, "Vzz_axis": "along c"}, "Pt3": {"Vzz_1e21_V_per_m2": -11.7, "asymmetry": 0.0, "Vzz_axis": "at right angles to c"}, "In": {"Vzz_1e21_V_per_m2": 1.57, "asymmetry": 0.0, "isotope": "115In", "quadrupole_coupling_size_MHz": 29.4, "highest_NQR_line_MHz": 4.9}, "Ga": {"Vzz_1e21_V_per_m2": -0.78, "asymmetry": 0.0, "isotope": "69Ga", "quadrupole_coupling_size_MHz": 3.23, "highest_NQR_line_MHz": 1.61}}}, "ground_state": {"method": "r²SCAN", "program": "dft", "energy_above_hull_meV_per_atom": 14, "magnetic_order": "none"}, "notes_on_the_results": {"notes": ["By Löwdin's projections in the DFT code, Pt1's d orbitals hold 9.03 electrons, and dxy + dx²−y² − (dxz + dyz)/2 − dz² is +0.06, with z along the axis of Vzz; Pt2's d orbitals hold 8.93 electrons, and dxy + dx²−y² − (dxz + dyz)/2 − dz² is +0.07, with z along the axis of Vzz; Pt3's d orbitals hold 8.98 electrons, and dxy + dx²−y² − (dxz + dyz)/2 − dz² is +0.06, with z along the axis of Vzz. These counts move charge from anions to cations, so they compare only between sites with like neighbours, and to about 0.03 electron. A positive imbalance makes Vzz more positive, but uneven p orbitals, which aren't counted, often outweigh it.", "The gradient at Pt1, Pt2 and Pt3 is what is left of large parts that cancel.", "At In and Ga, a coarser mesh of k-points may change the gradient by up to a quarter, or by 0.04 × 10²¹ V/m² where it is small.", "We haven't compared a gradient at Pt1, Pt2 and Pt3 with measurement, so the known error doesn't cover it."]}, "run_times": {"this_property": ["r²SCAN single point with electric field gradients (8 atoms, 3,150 k-points): 29 s on 4 vCPUs (AMD EPYC).", "r²SCAN single point with electric field gradients on a coarser k-mesh as a check (8 atoms, 1,536 k-points): 25 s on 4 vCPUs (Intel Xeon).", "r²SCAN single point (8 atoms, 810 k-points): 25 s on 4 vCPUs (AMD EPYC).", "Together these used 5.3 vCPU-minutes."]}}